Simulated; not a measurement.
{"formula": "ScCo4In", "space_group": "F-43m", "property": "magnetic ground state among collinear orders", "method": {"name": "r²SCAN", "program": "dft", "known_error": "On metals of V to Ni other than oxides and halides in our tests, it told rightly whether a magnet has a net moment or is an antiferromagnet in 82 of 96, made strong magnets' net moments 14% too large on average, and gave moments to 13 of 22 that have no magnetic order. Its competing phases and elements may have used any of our builds. Put on one zero, their energies agreed within 0.13 meV per atom in nine of ten, but about one magnetic run in fifty ended in another state."}, "notes": ["The moments are spins alone, and a site's is that within a sphere whose radius is about 0.4 of its atom's shortest bond.", "Moments that are too large can reverse the polarisation's sign, as they do in iron.", "r²SCAN puts the magnetic metals Cr, Fe and Co too low in energy beside many of their compounds, so one that has been made can seem unstable, most of all where that element is among its competing phases.", "In our tests r²SCAN made most magnetic metals' net moments too large, a few by over half. A weak moment can be several times too large, and even a large one may not be real."], "caution": "Some of these results are doubtful; see the notes after them.", "structure": {"cell": {"a": 6.929}, "sites": [["Sc", "4a", 0, 0, 0], ["Co", "16e", 0.6258, 0.6258, 0.6258], ["In", "4c", 0.25, 0.25, 0.25]], "relaxed_in": "r²SCAN", "starting_structure": "a calculated one from the Alexandria database"}, "values": {"magnetic_order": "ferromagnetic", "kind_of_order_is_decided_in_this_method": true, "net_moment_μB_per_formula_unit": 6.45, "magnetisation_T": 0.9, "site_moments_μB": {"Sc": -0.34, "Co": 1.86}, "spin_polarisation_at_fermi_level_percent": -60, "list_of_orders": [{"order": "parallel spins", "energy_meV_per_magnetic_atom": 0}, {"order": "spins opposed in none of the Co–Co pairs at 2.43 Å and half at 2.47 Å", "energy_meV_per_magnetic_atom": 60}, {"order": "spins opposed in none of the Co–Co pairs at 2.43 Å and 2/3 at 2.47 Å", "energy_meV_per_magnetic_atom": 81}, {"order": "spins opposed in half of the Co–Co pairs at 2.43 Å and none at 2.47 Å", "energy_meV_per_magnetic_atom": 112}]}, "ground_state": {"method": "r²SCAN", "program": "dft", "energy_above_hull_meV_per_atom": 7}, "notes_on_the_results": {"notes": ["By their coarse meshes of k-points, the list's energies can be several meV off.", "The polarisation is averaged over about 0.1 eV, and is negative since it favours the minority spin.", "The opposed moments on Sc are too small to count in the order's name, and over 0.5 μB they would make it ferrimagnetic.", "This is the lowest state found from nine collinear starts. The list's distances and energies, per Co, are from rougher runs with fewer k-points, on the structure relaxed from parallel spins. With the two compared states relaxed and with the full k-points, the best other state lies 52 meV per Co higher. The list leaves out further states, from +150 up."]}}